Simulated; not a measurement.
{"formula": "Mo5Cr", "space_group": "Cmmm", "property": "magnetic ordering temperature, exchange couplings and magnons", "method": {"name": "r²SCAN linear response, with a classical Monte Carlo", "program": "The DFT code and UppASD 6.0.2"}, "notes": ["The spins are turned slightly, with all the electrons free to relax, and the energy is mapped on E = −Σ J e·e over pairs of unit vectors, so a positive J favours parallel spins.", "The Curie–Weiss temperature is much rougher than an ordering temperature, and can have the wrong sign where couplings compete.", "A coupling's neighbours are the number of such pairs that an atom of its first site has, on average.", "An element's sites are numbered as they come in the structure.", "The remaining notes are on the crystal's structure and ground state.", "r²SCAN puts the magnetic metals Cr, Fe and Co too low in energy beside many of their compounds, so one that has been made can seem unstable, most of all where that element is among its competing phases.", "r²SCAN can give a metal moments that are too large, or that the real one lacks, and can choose the wrong order."], "caution": "Some of these results are doubtful; see the notes after them.", "values": {"neel_temperature_K": 620, "mean_field_temperature_K": 684, "curie_weiss_temperature_K": 299, "model_keeps_the_order": true, "magnon_bandwidth_meV": 362, "mean_spins_by_hirshfeld_partitioning_μB": {"Cr": 1.34}, "chief_couplings": [{"pair": "Cr–Cr", "distance_Å": 3.12, "neighbours": 2, "spins": "parallel", "J_meV": 22.1}, {"pair": "Cr–Cr", "distance_Å": 4.4, "neighbours": 2, "spins": "parallel", "J_meV": 3.3}, {"pair": "Cr–Cr", "distance_Å": 5.39, "neighbours": 4, "spins": "parallel", "J_meV": 9.9}, {"pair": "Cr–Cr", "distance_Å": 6.78, "neighbours": 4, "spins": "opposed", "J_meV": -1.1}, {"pair": "Cr–Cr", "distance_Å": 7.63, "neighbours": 4, "spins": "parallel", "J_meV": 2.1}, {"pair": "Cr–Cr", "distance_Å": 8.09, "neighbours": 4, "spins": "opposed", "J_meV": -3.8}, {"pair": "Cr–Cr", "distance_Å": 8.09, "neighbours": 8, "spins": "opposed", "J_meV": -0.9}, {"pair": "Cr–Cr", "distance_Å": 10.79, "neighbours": 4, "spins": "parallel", "J_meV": 1.5}]}, "structure": {"cell": {"a": 3.119, "b": 13.205, "c": 4.402}, "sites": [["Mo", "2a", 0, 0, 0], ["Mo", "4i", 0, 0.3357, 0], ["Mo", "4j", 0, 0.1655, 0.5], ["Cr", "2c", 0.5, 0, 0.5]], "relaxed_in": "r²SCAN", "starting_structure": "a calculated one from the Alexandria database"}, "ground_state": {"method": "r²SCAN", "program": "dft", "energy_above_hull_meV_per_atom": 86, "magnetic_order": "antiferromagnetic"}, "notes_on_the_results": {"notes": ["In this calculation it is a metal. The moments on Mo1 (0.53 μB), Mo2 (0.21 μB) and Mo3 (0.39 μB) count as induced, and not as spins. Induced moments are by Hirshfeld's partitioning. The spins of Cr are given the atoms' own moments, by Hirshfeld's partitioning, since the DFT code's figure for the moment that turns with each is much smaller, or of the other sign. The magnons depend on that choice, and are rough.", "All of one atom's couplings add up to: Cr +177 meV. In such a sum each counts as positive where it favours this order. The model fades them out between 12 and 24 Å, and each sum is of the faded ones, though the chief couplings are given whole. Couplings that aren't listed change these sums markedly. In the model, parallel spins lie 50 meV per spin above this order, with the structure held.", "In the model this order is stable against every small turn, so no spiral, canting or other order lies lower.", "The magnons are from linear spin-wave theory without anisotropy, and long waves travel at 100 km/s. But the long waves depend too much on distant couplings for that to be given as a value. The higher magnons would be broadened by the electrons' spin flips.", "The response is on a k-mesh of 486 points, with a smearing of 0.1 eV.", "A metal's distant couplings converge slowly. In our test on 142 metals of up to 16 atoms, by the force theorem, a k-mesh 1.5 times as fine, with the couplings faded out by 36 Å, changed the mean-field temperature by a median 1%. It changed those stiffnesses and magnon speeds that we would give as values by a median 3%, and one in ten by over 14%, and it reversed the order's stability against small turns in 9 of the metals."]}, "run_times": {"this_property": ["r²SCAN single point (12 atoms, 100 k-points, spin-polarised, light settings): 10 s on 4 vCPUs (AMD EPYC).", "r²SCAN single point with exchange couplings (12 atoms, 486 k-points, spin-polarised): 7.4 min on 8 vCPUs (Intel Xeon).", "UppASD, classical Heisenberg Monte Carlo temperature scan with the model's ground state and spin waves (2 spins and 646 couplings per cell, supercells of some thousands of spins): 6.1 min on 2 vCPUs (AMD EPYC).", "Together these used 72 vCPU-minutes."]}}